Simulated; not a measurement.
{"material": "amorphous SiO₂ on monolayer MoSe₂", "family": "amorphous insulators on monolayer channels", "design": {"channel": "MoSe2", "host": "Si", "guest": null, "share": 0.1, "nitrogen": 0}, "what": "one periodic stack of amorphous SiO₂ and monolayer MoSe₂, with two interfaces", "formula": "Mo12H8O96Se24Si46", "method": "A stack is periodic, with one perfect trigonal prismatic sheet of 12 formula units between the two faces of a film of the insulator. The film was melted and quenched alone by the learned potential PET-MAD, with every mass set to 25 u, and four hydrogens on each face, which extra anions balance (two H₂O in an oxide). Restraints kept it within 21 Å, the anions apart, and each hydrogen on an anion near its face. That potential, with D3's dispersion, laid the sheet on the film and set the stack's height. Then r²SCAN+rVV10 relaxed its atoms for up to about eight steps at Γ, and r²SCAN at one other k-point lined up the sheet and the film's middle by the potentials at their atoms. The insulator's edges are medians over 6 cells of the glass alone, which PET-MAD quenched and r²SCAN relaxed. They are from PBE0 with 1/ε∞ of exact exchange, in one snapshot of PET-MAD's zero-point and 300 K vibrations. The sheet is cut from the 2H crystal, as r²SCAN+rVV10 relaxes that. Its edges are the free sheet's in HSE06, each moved as spin–orbit coupling moves r²SCAN's. The code is our DFT code, but for the crystal, the spin–orbit shifts and the glass's ε∞, which are VASP's.", "check_against_measurements": {"summary": "This method failed its check, against 20 barriers for holes by photoemission on MoS₂ and WS₂ of one or more layers. A change of insulator was 1.31 eV off (root mean square), where 0.5 was allowed and predicting no change gives 1.28. The values were 1.0 eV off, and the worst, one each of TiO₂ and ZnO, 2.5 eV. Three changes of channel on silica were 0.95 eV off, against 0.57. Six conduction edges by internal photoemission were from 0.4 eV too low to 1.4 eV too high. These figures are from before hydrogen was tethered to the anions in the melt. The channel's gap, which the barrier for electrons subtracts, is unchecked, as are the density, the permittivity and the bonds.", "properties": {}}, "caveats": ["The barriers rest on the dipoles of the film's faces, which the potential and the assumed amount of hydrogen set, and the standard errors leave that out. The potential feels no long-range field, and nothing keeps a film unpolarised. So a stack's barriers are for the film's middle, between faces whose own can differ by 2 eV. An insulator that is grown on a sheet may meet it quite differently, and its screening of the sheet's gap isn't included.", "A stack has a gap if r²SCAN gives it over 0.3 eV at its one k-point. The others are averaged in, and the mean is unsound if they are the majority.", "By our own rule, a cell is partly crystallised if its cations' strongest Bragg peak is over half a perfect crystal's. Glassy ones have 0.15 to 0.4 of it, and some lie between.", "The hybrid's gaps of these glasses can miss those of real films by about 2 eV either way. Silica's is 9.9 eV against a measured 8.9 (Afanas'ev and Stesmans, 2000).", "The quick quench leaves defects in some films, such as molecules of water, or silicon with under four anions."], "this_stack": {"electron_barrier_ev": 3.57, "hole_barrier_ev": 4.461, "r2scan_gap_at_one_k_point_ev": 1.998}, "mean_of_all_stacks": {"electron_barrier_ev": 2.785, "hole_barrier_ev": 5.245, "percent_with_a_gap": 93.75}, "partly_crystallised": false, "strongest_bragg_peak_of_the_cations": 0.186, "closest_pair_across_without_hydrogen": {"atoms": "Se–O", "angstrom": 3.0}, "hydrogens_on_no_anion": 0, "oxygens_with_two_or_more_hydrogens": 0, "silicons_with_under_four_anions": 0, "quench_ps": 13.8, "structure_from_learned_potential": {"lattice_angstrom": [[11.46, 0.0, 0.0], [-5.73, 9.924, 0.0], [0.0, 0.0, 28.009]], "sites_fractional": [["Mo", 0.1612, 0.672, 0.0556], ["Se", 0.8267, 0.3365, 0.9971], ["Se", 0.8278, 0.3369, 0.1155], ["Mo", 0.3278, 0.0036, 0.0566], ["Se", 0.9929, 0.6718, 0.9979], ["Se", 0.9936, 0.6693, 0.1154], ["Mo", 0.1607, 0.1703, 0.0567], ["Se", 0.8245, 0.8336, 0.9991], ["Se", 0.8261, 0.8364, 0.1165], ["Mo", 0.3275, 0.504, 0.0562], ["Se", 0.9935, 0.1693, 0.9976], ["Se", 0.9932, 0.1705, 0.1153], ["Mo", 0.4938, 0.837, 0.0565], ["Se", 0.1608, 0.5039, 0.9967], ["Se", 0.1605, 0.5062, 0.1138], ["Mo", 0.4941, 0.3369, 0.057], ["Se", 0.1601, 0.003, 0.9978], ["Se", 0.1613, 0.0042, 0.116], ["Mo", 0.6591, 0.6686, 0.0576], ["Se", 0.3275, 0.3364, 0.9976], ["Se", 0.3268, 0.3375, 0.1157], ["Mo", 0.8262, 0.0025, 0.0568], ["Se", 0.4948, 0.6705, 0.9976], ["Se", 0.4922, 0.6701, 0.1158], ["Mo", 0.661, 0.1702, 0.0566], ["Se", 0.3286, 0.8382, 0.997], ["Se", 0.3271, 0.8369, 0.1154], ["Mo", 0.8266, 0.5027, 0.0564], ["Se", 0.4947, 0.171, 0.998], ["Se", 0.4944, 0.17, 0.1157], ["Mo", 0.9933, 0.837, 0.0573], ["Se", 0.6598, 0.5032, 0.9978], ["Se", 0.6608, 0.5023, 0.1162], ["Mo", 0.9935, 0.337, 0.056], ["Se", 0.6609, 0.0034, 0.9975], ["Se", 0.6599, 0.0032, 0.1158], ["O", 0.343, 0.0977, 0.359], ["O", 0.9772, 0.844, 0.2823], ["O", 0.4172, 0.2042, 0.6754], ["Si", 0.3413, 0.4063, 0.3221], ["O", 0.3674, 0.3089, 0.5994], ["O", 0.63, 0.943, 0.5197], ["Si", 0.3222, 0.1433, 0.4834], ["O", 0.7305, 0.7852, 0.8511], ["Si", 0.4907, 0.8253, 0.5417], ["Si", 0.1277, 0.8664, 0.2722], ["O", 0.9583, 0.9625, 0.6867], ["Si", 0.3844, 0.5563, 0.6804], ["Si", 0.2743, 0.9682, 0.3951], ["O", 0.8623, 0.7391, 0.3664], ["O", 0.2395, 0.7397, 0.6198], ["O", 0.1216, 0.372, 0.2085], ["O", 0.5182, 0.6173, 0.8069], ["Si", 0.9044, 0.4992, 0.572], ["O", 0.5802, 0.0099, 0.7768], ["O", 0.1686, 0.8912, 0.5732], ["Si", 0.7487, 0.5577, 0.7375], ["O", 0.3914, 0.9986, 0.6228], ["O", 0.2083, 0.1016, 0.5254], ["O", 0.9187, 0.3344, 0.6878], ["Si", 0.8867, 0.8482, 0.8662], ["Si", 0.2801, 0.946, 0.8564], ["O", 0.8915, 0.5732, 0.724], ["O", 0.0979, 0.18, 0.8365], ["O", 0.5608, 0.876, 0.3507], ["O", 0.2893, 0.3731, 0.3749], ["Si", 0.1168, 0.0525, 0.6991], ["O", 0.3484, 0.8812, 0.3872], ["O", 0.2647, 0.5345, 0.6441], ["O", 0.9864, 0.5925, 0.823], ["O", 0.7826, 0.3345, 0.8539], ["Si", 0.6463, 0.2975, 0.5139], ["O", 0.4862, 0.5486, 0.3196], ["O", 0.9574, 0.9521, 0.4236], ["Si", 0.9404, 0.4459, 0.851], ["Si", 0.9757, 0.8263, 0.4078], ["O", 0.6801, 0.1857, 0.489], ["O", 0.2227, 0.0463, 0.8439], ["Si", 0.4166, 0.6064, 0.4607], ["Si", 0.293, 0.8732, 0.5882], ["Si", 0.9583, 0.4818, 0.7148], ["Si", 0.5201, 0.3271, 0.7915], ["O", 0.0547, 0.5176, 0.2639], ["O", 0.3338, 0.9157, 0.8071], ["O", 0.8403, 0.04, 0.368], ["O", 0.0662, 0.285, 0.7604], ["O", 0.0399, 0.5033, 0.5951], ["O", 0.6828, 0.8535, 0.7644], ["O", 0.7251, 0.816, 0.3128], ["Si", 0.3538, 0.0416, 0.6724], ["O", 0.9131, 0.7295, 0.8852], ["O", 0.4111, 0.4319, 0.6783], ["O", 0.3448, 0.5528, 0.7367], ["O", 0.1678, 0.8038, 0.8791], ["Si", 0.751, 0.5923, 0.6332], ["O", 0.3523, 0.2835, 0.2981], ["Si", 0.6109, 0.525, 0.4861], ["O", 0.7199, 0.0415, 0.2872], ["O", 0.6147, 0.9429, 0.6875], ["O", 0.5177, 0.8178, 0.5979], ["O", 0.4176, 0.7076, 0.419], ["O", 0.9871, 0.5383, 0.9029], ["Si", 0.4481, 0.0236, 0.7716], ["Si", 0.9262, 0.0751, 0.4199], ["O", 0.2316, 0.0248, 0.2736], ["Si", 0.3423, 0.2845, 0.656], ["Si", 0.1551, 0.5847, 0.6353], ["O", 0.0665, 0.2191, 0.4206], ["Si", 0.0177, 0.6756, 0.8738], ["O", 0.9317, 0.9644, 0.9068], ["O", 0.5258, 0.6924, 0.671], ["O", 0.4388, 0.6859, 0.5112], ["O", 0.1914, 0.974, 0.6788], ["Si", 0.0962, 0.9711, 0.5538], ["Si", 0.1101, 0.3194, 0.8165], ["O", 0.2722, 0.4644, 0.4571], ["O", 0.9517, 0.6355, 0.5393], ["Si", 0.4724, 0.8581, 0.3998], ["Si", 0.1592, 0.6811, 0.2561], ["Si", 0.1118, 0.058, 0.812], ["Si", 0.6016, 0.6586, 0.2865], ["Si", 0.6041, 0.8385, 0.6456], ["Si", 0.7144, 0.9541, 0.3335], ["O", 0.2365, 0.4329, 0.2917], ["O", 0.5528, 0.3603, 0.8489], ["O", 0.3979, 0.0188, 0.8963], ["O", 0.7272, 0.6291, 0.2818], ["Si", 0.3842, 0.4961, 0.7829], ["Si", 0.1743, 0.4818, 0.2507], ["Si", 0.9036, 0.7157, 0.5051], ["O", 0.1236, 0.7798, 0.2231], ["O", 0.41, 0.3689, 0.7753], ["O", 0.8112, 0.3758, 0.5383], ["O", 0.7564, 0.6704, 0.7739], ["O", 0.4048, 0.9916, 0.7169], ["O", 0.2797, 0.648, 0.2393], ["O", 0.4724, 0.1705, 0.7865], ["Si", 0.9266, 0.2679, 0.7388], ["O", 0.1449, 0.0772, 0.756], ["Si", 0.6806, 0.0521, 0.4769], ["O", 0.4716, 0.1924, 0.4982], ["O", 0.9747, 0.8725, 0.5193], ["Si", 0.2289, 0.3244, 0.4284], ["O", 0.7432, 0.6607, 0.5054], ["O", 0.9279, 0.3972, 0.7668], ["O", 0.6553, 0.4105, 0.7606], ["O", 0.6642, 0.4207, 0.4755], ["O", 0.1735, 0.7723, 0.3035], ["O", 0.0201, 0.3618, 0.8485], ["O", 0.6933, 0.5729, 0.6871], ["Si", 0.8998, 0.9028, 0.6333], ["O", 0.5913, 0.3184, 0.5673], ["O", 0.5392, 0.577, 0.447], ["O", 0.972, 0.9176, 0.8181], ["O", 0.5773, 0.9768, 0.4328], ["O", 0.0197, 0.0022, 0.597], ["O", 0.273, 0.0097, 0.4493], ["O", 0.8279, 0.0768, 0.4599], ["Si", 0.8411, 0.7585, 0.3119], ["Si", 0.5137, 0.4006, 0.5746], ["O", 0.1855, 0.1982, 0.6724], ["O", 0.0975, 0.5838, 0.6888], ["O", 0.8645, 0.7493, 0.6253], ["Si", 0.6721, 0.7345, 0.7976], ["O", 0.3021, 0.2501, 0.4507], ["O", 0.8282, 0.5109, 0.6203], ["O", 0.9529, 0.7222, 0.4494], ["O", 0.5506, 0.697, 0.2395], ["O", 0.4998, 0.1764, 0.2808], ["O", 0.7577, 0.8979, 0.628], ["O", 0.6147, 0.5401, 0.6026], ["O", 0.1166, 0.8803, 0.3795], ["O", 0.3727, 0.8654, 0.5414], ["Si", 0.6716, 0.9769, 0.7416], ["O", 0.4885, 0.4557, 0.5247], ["Si", 0.358, 0.145, 0.3041], ["O", 0.2623, 0.4433, 0.8207], ["O", 0.818, 0.1123, 0.7431], ["H", 0.5346, 0.117, 0.2873], ["H", 0.17, 0.3255, 0.2015], ["H", 0.805, 0.1185, 0.2789], ["H", 0.462, 0.6898, 0.2382], ["H", 0.9702, 0.0549, 0.8944], ["H", 0.5495, 0.4375, 0.8607], ["H", 0.7164, 0.3634, 0.8562], ["H", 0.462, 0.1123, 0.8904]]}, "structure_after_r2scan": {"lattice_angstrom": [[11.46, 0.0, 0.0], [-5.73, 9.924, 0.0], [0.0, 0.0, 28.009]], "sites_fractional": [["Mo", 0.1267, 0.674, 0.0583], ["Se", 0.7931, 0.3394, 0.9992], ["Se", 0.794, 0.3396, 0.1181], ["Mo", 0.2938, 0.0062, 0.059], ["Se", 0.9593, 0.6739, 0.9997], ["Se", 0.9595, 0.6722, 0.118], ["Mo", 0.1261, 0.1717, 0.0589], ["Se", 0.7901, 0.8362, 0.0006], ["Se", 0.7927, 0.8393, 0.1189], ["Mo", 0.2925, 0.5063, 0.0591], ["Se", 0.9596, 0.1719, 0.9995], ["Se", 0.959, 0.1724, 0.1178], ["Mo", 0.4599, 0.8395, 0.0588], ["Se", 0.1275, 0.5066, 0.9992], ["Se", 0.1253, 0.5088, 0.1172], ["Mo", 0.4604, 0.3393, 0.0594], ["Se", 0.1269, 0.0053, 0.9998], ["Se", 0.1267, 0.0057, 0.1185], ["Mo", 0.6253, 0.6714, 0.0599], ["Se", 0.2933, 0.3393, 0.9999], ["Se", 0.293, 0.3389, 0.1181], ["Mo", 0.7924, 0.0052, 0.0589], ["Se", 0.4598, 0.6721, 0.9999], ["Se", 0.4584, 0.6727, 0.1186], ["Mo", 0.6271, 0.1729, 0.0589], ["Se", 0.294, 0.8402, 0.9992], ["Se", 0.2937, 0.8394, 0.118], ["Mo", 0.793, 0.5057, 0.0588], ["Se", 0.4605, 0.1738, 0.9999], ["Se", 0.4605, 0.1723, 0.1185], ["Mo", 0.9593, 0.8394, 0.0593], ["Se", 0.6259, 0.506, 0.9998], ["Se", 0.6272, 0.5053, 0.1188], ["Mo", 0.96, 0.3398, 0.0585], ["Se", 0.6266, 0.006, 0.9994], ["Se", 0.6263, 0.0059, 0.1182], ["O", 0.3449, 0.0943, 0.357], ["O", 0.9882, 0.8462, 0.2826], ["O", 0.4251, 0.2032, 0.6755], ["Si", 0.3513, 0.4089, 0.3215], ["O", 0.3744, 0.3056, 0.5993], ["O", 0.6391, 0.9408, 0.5189], ["Si", 0.3303, 0.1418, 0.4823], ["O", 0.7382, 0.7878, 0.8498], ["Si", 0.4993, 0.8243, 0.5412], ["Si", 0.1377, 0.8688, 0.2702], ["O", 0.9666, 0.9606, 0.6864], ["Si", 0.3925, 0.5557, 0.6797], ["Si", 0.282, 0.9665, 0.3937], ["O", 0.8696, 0.7387, 0.3656], ["O", 0.2483, 0.7396, 0.6191], ["O", 0.1335, 0.3745, 0.2083], ["O", 0.5283, 0.6176, 0.8047], ["Si", 0.9118, 0.4981, 0.5719], ["O", 0.5895, 0.0108, 0.7758], ["O", 0.1772, 0.8901, 0.572], ["Si", 0.7579, 0.5582, 0.7375], ["O", 0.3994, 0.9988, 0.6222], ["O", 0.2152, 0.0993, 0.5239], ["O", 0.9302, 0.3361, 0.6862], ["Si", 0.893, 0.8481, 0.8663], ["Si", 0.2878, 0.9456, 0.8562], ["O", 0.8999, 0.573, 0.7227], ["O", 0.1088, 0.1832, 0.8358], ["O", 0.5722, 0.8744, 0.3508], ["O", 0.2989, 0.3747, 0.3744], ["Si", 0.1248, 0.0512, 0.6993], ["O", 0.3594, 0.8825, 0.3856], ["O", 0.273, 0.5342, 0.6433], ["O", 0.99, 0.5885, 0.8229], ["O", 0.7904, 0.3299, 0.8544], ["Si", 0.6535, 0.2955, 0.5137], ["O", 0.4982, 0.5491, 0.3193], ["O", 0.9675, 0.9509, 0.4235], ["Si", 0.9469, 0.445, 0.8525], ["Si", 0.9828, 0.8233, 0.4072], ["O", 0.6883, 0.1837, 0.4893], ["O", 0.2336, 0.0487, 0.8436], ["Si", 0.4244, 0.6057, 0.4603], ["Si", 0.302, 0.8733, 0.5876], ["Si", 0.9671, 0.4818, 0.714], ["Si", 0.5274, 0.3264, 0.7914], ["O", 0.0667, 0.5211, 0.2635], ["O", 0.3428, 0.9161, 0.8069], ["O", 0.8514, 0.0374, 0.3672], ["O", 0.0749, 0.2864, 0.7598], ["O", 0.0478, 0.5037, 0.5949], ["O", 0.6925, 0.8543, 0.7626], ["O", 0.7352, 0.8163, 0.3112], ["Si", 0.3616, 0.0406, 0.6722], ["O", 0.9165, 0.7267, 0.884], ["O", 0.4195, 0.4315, 0.6775], ["O", 0.3516, 0.5516, 0.7357], ["O", 0.1719, 0.8029, 0.8772], ["Si", 0.7579, 0.5904, 0.6332], ["O", 0.3591, 0.2845, 0.2975], ["Si", 0.6175, 0.5229, 0.486], ["O", 0.7279, 0.0406, 0.287], ["O", 0.6222, 0.9428, 0.6865], ["O", 0.5265, 0.8176, 0.5974], ["O", 0.4262, 0.7081, 0.4191], ["O", 0.9926, 0.5391, 0.9035], ["Si", 0.456, 0.0228, 0.771], ["Si", 0.9358, 0.0734, 0.4191], ["O", 0.2406, 0.0275, 0.2707], ["Si", 0.3497, 0.283, 0.6561], ["Si", 0.1638, 0.5849, 0.635], ["O", 0.076, 0.2173, 0.4199], ["Si", 0.0223, 0.6746, 0.8732], ["O", 0.9361, 0.9574, 0.909], ["O", 0.5344, 0.6915, 0.6703], ["O", 0.4472, 0.6844, 0.5111], ["O", 0.1991, 0.9729, 0.6783], ["Si", 0.104, 0.9695, 0.5531], ["Si", 0.1189, 0.3213, 0.816], ["O", 0.2803, 0.4635, 0.4567], ["O", 0.9583, 0.6339, 0.5391], ["Si", 0.4821, 0.8582, 0.399], ["Si", 0.1696, 0.6837, 0.2545], ["Si", 0.1212, 0.0597, 0.8124], ["Si", 0.6118, 0.6569, 0.2851], ["Si", 0.6128, 0.838, 0.6451], ["Si", 0.7249, 0.9533, 0.3326], ["O", 0.2496, 0.4405, 0.2915], ["O", 0.5576, 0.3534, 0.8491], ["O", 0.4035, 0.0135, 0.8967], ["O", 0.738, 0.6287, 0.2809], ["Si", 0.3926, 0.4961, 0.7821], ["Si", 0.186, 0.4856, 0.2497], ["Si", 0.9099, 0.7135, 0.5047], ["O", 0.1279, 0.778, 0.2219], ["O", 0.417, 0.3679, 0.7749], ["O", 0.8183, 0.3751, 0.5382], ["O", 0.7685, 0.6741, 0.7728], ["O", 0.4115, 0.9883, 0.7163], ["O", 0.2906, 0.6518, 0.2377], ["O", 0.4807, 0.1705, 0.7844], ["Si", 0.9358, 0.2687, 0.7375], ["O", 0.153, 0.076, 0.7561], ["Si", 0.6895, 0.0507, 0.4764], ["O", 0.4792, 0.1904, 0.4977], ["O", 0.9819, 0.8704, 0.5188], ["Si", 0.2382, 0.324, 0.4276], ["O", 0.7493, 0.6584, 0.5058], ["O", 0.9339, 0.396, 0.7654], ["O", 0.6644, 0.4129, 0.7617], ["O", 0.6709, 0.4186, 0.4752], ["O", 0.1888, 0.7789, 0.3014], ["O", 0.0285, 0.3631, 0.8479], ["O", 0.6995, 0.5697, 0.6869], ["Si", 0.9083, 0.9014, 0.6331], ["O", 0.5974, 0.3152, 0.567], ["O", 0.5467, 0.5755, 0.4469], ["O", 0.9811, 0.9201, 0.8189], ["O", 0.5858, 0.9773, 0.4324], ["O", 0.0278, 0.9998, 0.5964], ["O", 0.2828, 0.0093, 0.4478], ["O", 0.8366, 0.0756, 0.4589], ["Si", 0.8507, 0.7582, 0.3109], ["Si", 0.5205, 0.3979, 0.5745], ["O", 0.1931, 0.197, 0.6724], ["O", 0.1071, 0.5852, 0.6885], ["O", 0.872, 0.7473, 0.6253], ["Si", 0.6819, 0.736, 0.7963], ["O", 0.3122, 0.2501, 0.4497], ["O", 0.8348, 0.5086, 0.6202], ["O", 0.9568, 0.718, 0.449], ["O", 0.561, 0.6929, 0.2376], ["O", 0.5085, 0.1806, 0.2804], ["O", 0.7663, 0.8968, 0.6276], ["O", 0.6223, 0.538, 0.6021], ["O", 0.1237, 0.8739, 0.3796], ["O", 0.3821, 0.8654, 0.5408], ["Si", 0.6805, 0.9778, 0.7405], ["O", 0.4951, 0.4526, 0.5245], ["Si", 0.3648, 0.146, 0.3024], ["O", 0.2711, 0.4459, 0.82], ["O", 0.8269, 0.113, 0.7414], ["H", 0.5426, 0.1197, 0.2835], ["H", 0.1892, 0.3398, 0.1961], ["H", 0.8113, 0.1128, 0.2749], ["H", 0.475, 0.6906, 0.2348], ["H", 0.9588, 0.0478, 0.9005], ["H", 0.5522, 0.427, 0.8633], ["H", 0.7214, 0.3546, 0.8584], ["H", 0.4635, 0.1093, 0.8946]]}, "definitions": "The barrier for holes is the channel's valence edge less the insulator's, and that for electrons is the insulator's conduction edge less the channel's. By our own rule, the glass's valence edge passes over one filled level for every 20 anions, which in oxides usually puts it 0.2 to 0.7 eV under the highest, and with nitrogen can put it further. Its conduction edge passes over up to as many empty levels that are spread over fewer than ten atoms.", "run_times": ["r²SCAN and HSE06 on the channel in our DFT code, 2 runs (3 to 12 atoms): 10 to 58 s each on 16 vCPUs (AMD EPYC).", "melt, quench and vibrations of the glass with PET-MAD, 6 runs (117 atoms): 2,438 to 2,602 s each on 4 vCPUs (AMD EPYC).", "r²SCAN relaxation of the glass in our DFT code, 6 runs (117 atoms): 114 to 294 s each on 16 vCPUs (AMD EPYC, Intel Xeon).", "levels of the glass in our DFT code, once with HSE06 and twice with dielectric-dependent PBE0, 6 runs (117 atoms): 205 to 374 s each on 16 vCPUs (AMD EPYC, Intel Xeon).", "melt and quench of the film with PET-MAD, 16 runs (150 atoms): 1,723 to 2,804 s each on 4 vCPUs (AMD EPYC).", "relaxation of the sheet on the film with PET-MAD and D3, 16 runs (186 atoms): 234 to 992 s each on 4 vCPUs (AMD EPYC, Intel Xeon).", "r²SCAN+rVV10 relaxation of the stack in our DFT code, 16 runs (186 atoms): 71 to 304 s each on 16 vCPUs (AMD EPYC, Intel Xeon)."]}